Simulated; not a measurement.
{"formula": "MgAuIn2", "space_group": "Cmcm", "property": "electric field gradients and quadrupole couplings", "method": {"name": "r²SCAN", "program": "dft", "known_error": "These runs use's own PAW data, which differ from the ground state's."}, "notes": ["The gradients are for atoms at rest. Vzz is the tensor's principal value of largest size. A coupling is the size of eQVzz/h, for the isotope's tabulated quadrupole moment Q (Stone, IAEA, INDC(NDS)-0833, 2021).", "Spin–orbit coupling is left out, which can move the gradients at and beside Au and In. In our tests it moved some heavy elements' by next to nothing, and Bi's in Bi₂Se₃ by over half."], "caution": "Some of these results are doubtful; see the notes after them.", "structure": {"cell": {"a": 4.18, "b": 9.925, "c": 8.448}, "sites": [["Mg", "4c", 0, 0.068, 0.25], ["Au", "4c", 0, 0.7805, 0.25], ["In", "8f", 0, 0.3614, 0.0459]], "relaxed_in": "r²SCAN", "starting_structure": "a guess, made by putting other elements into another crystal's structure, and relaxing or resizing it with learned potentials"}, "values": {"sites": {"Mg": {"Vzz_1e21_V_per_m2": -1.74, "asymmetry": 0.94, "isotope": "25Mg", "quadrupole_coupling_size_MHz": 8.35, "highest_NQR_line_MHz": 2.23}, "Au": {"Vzz_1e21_V_per_m2": 4.5, "asymmetry": 0.55, "Vzz_axis": "along a", "isotope": "197Au", "quadrupole_coupling_size_MHz": 59.5, "highest_NQR_line_MHz": 31.2}, "In": {"Vzz_1e21_V_per_m2": -2.32, "asymmetry": 0.12, "isotope": "115In", "quadrupole_coupling_size_MHz": 43.3, "highest_NQR_line_MHz": 7.21}}}, "ground_state": {"method": "r²SCAN", "program": "dft", "energy_above_hull_meV_per_atom": 53, "magnetic_order": "none"}, "notes_on_the_results": {"notes": ["At Au, a coarser mesh of k-points changes the gradient by 5%.", "By Löwdin's projections in the DFT code, Au's d orbitals hold 9.64 electrons, and dxy + dx²−y² − (dxz + dyz)/2 − dz² is +0.01, with z along the axis of Vzz. These counts move charge from anions to cations, so they compare only between sites with like neighbours, and to about 0.03 electron. A positive imbalance makes Vzz more positive, but uneven p orbitals, which aren't counted, often outweigh it.", "The gradient at Au is less sure than the known error says. Those of linear gold(I) were 11 to 38% too small, and those of square-planar gold(III) up to 1.9 mm/s off, most of all where the measured one is near zero.", "At Mg and In, a coarser mesh of k-points may change the gradient by up to a quarter, or by 0.04 × 10²¹ V/m² where it is small.", "Where the asymmetry is near 1, Vzz's sign and axis say little."]}, "run_times": {"this_property": ["r²SCAN single point with electric field gradients (8 atoms, 2,520 k-points): 3.0 min on 4 vCPUs (Intel Xeon).", "r²SCAN single point with electric field gradients on a coarser k-mesh as a check (8 atoms, 1,080 k-points): 76 s on 4 vCPUs (Intel Xeon).", "r²SCAN single point (8 atoms, 576 k-points): 30 s on 4 vCPUs (AMD EPYC).", "Together these used 19 vCPU-minutes."]}}